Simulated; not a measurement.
{"formula": "CaZnBi", "space_group": "C2/m", "property": "relaxed structure and formation energy", "method": {"name": "r²SCAN+rVV10", "program": "our DFT code"}, "notes": ["A learned potential took the relaxation's first steps, and DFT finished it. No distortion of lower symmetry was looked for, except any that an order of spins or orbitals brings, so the crystal may be unstable against one.", "The values with spin–orbit coupling rest on a further run, with no atom moved. All the others leave it out. In our tests on six compounds, our DFT code and VASP differed by 0.01 eV per atom on average in the coupling's effect on the formation energy.", "The hull is built from a list of measured and predicted phases of these elements, in the same method. Most of those were relaxed by a learned potential and then loosely by DFT, which in a few left the potential's cell as it was.", "Without spin–orbit coupling, which lowers free atoms of Tl, Pb, Bi and Po, the cohesive energy is too high.", "The formation energy is relative to fcc Ca, hcp Zn and rhombohedral Bi.", "Our list of phases has no other structure of this formula, so none was compared."], "caution": "Some of these results are doubtful; see the notes after them.", "structure": {"cell": {"a": 10.788, "b": 4.613, "c": 6.736, "beta": 99.04}, "sites": [["Ca", "4i", 0.1196, 0, 0.2488], ["Zn", "4i", 0.3993, 0, 0.0687], ["Bi", "4i", 0.172, 0, 0.737]], "relaxed_in": "r²SCAN+rVV10", "before_relaxation": {"source": "a calculated one from the Alexandria database", "space_group": "C2/m", "cell": {"a": 10.901, "b": 4.713, "c": 6.809, "beta": 98.15}, "sites": [["Ca", "4i", 0.1181, 0, 0.2428], ["Zn", "4i", 0.3989, 0, 0.072], ["Bi", "4i", 0.1738, 0, 0.7324]]}}, "values": {"formation_energy_eV_per_atom": -0.582, "energy_above_hull_meV_per_atom": 90, "cohesive_energy_eV_per_atom": 2.73, "band_gap_eV": 0.0, "states_at_fermi_level_per_eV_per_atom": 0.03, "unenhanced_sommerfeld_coefficient_mJ_per_K2_per_mol_of_atoms": 0.06, "density_g_per_cm3": 6.31, "volume_Å3_per_atom": 27.59, "magnetic_order": "none", "formation_energy_with_spin_orbit_eV_per_atom": -0.563, "band_gap_with_spin_orbit_eV": 0.0, "states_at_fermi_level_with_spin_orbit_per_eV_per_atom": 0.05, "dimensions_of_bonding": 3, "is_polar": false, "nearest_neighbours_Å": {"Zn–Zn": 2.49, "Zn–Bi": 2.82, "Ca–Zn": 3.13}, "neighbours": {"Ca": "5 Zn (2 at 3.13, 2 at 3.40 and 1 at 3.43 Å) and 4 Bi (1 at 3.16, 2 at 3.21 and 1 at 3.25 Å) [1 more Bi at 3.58 Å]", "Zn": "1 Zn at 2.49 Å, 3 Bi (2 at 2.82 and 1 at 3.05 Å) and 5 Ca (2 at 3.13, 2 at 3.40 and 1 at 3.43 Å)", "Bi": "3 Zn (2 at 2.82 and 1 at 3.05 Å) and 4 Ca (1 at 3.16, 2 at 3.21 and 1 at 3.25 Å) [1 more Ca at 3.58 Å]"}, "shortest_distances_of_other_pairs_Å": {"Ca–Ca": 3.9}, "lowest_mixture_of_other_formulas": [{"formula": "Ca9Zn4Bi9", "space_group": "Pbam", "share_of_atoms": 0.778, "formation_energy_eV_per_atom": -0.812, "structure_is_from": "the Materials Project"}, {"formula": "Ca4Zn51", "space_group": "R-3", "share_of_atoms": 0.207, "formation_energy_eV_per_atom": -0.193, "structure_is_from": "the Materials Project"}, {"formula": "Bi", "share_of_atoms": 0.015}], "energy_above_that_mixture_meV_per_atom": 90}, "notes_on_the_results": {"notes": ["The states at the Fermi level are averaged over about 0.1 eV. Its bands overlap so little that this average may be what gives it most of them, so they and the Sommerfeld coefficient are only rough.", "No lower state came from starting with parallel spins.", "Any gap is under 0.05 eV, as the valence and conduction bands touch or nearly do. They are at most 0.02 eV apart.", "With spin–orbit coupling it has no gap, as the valence and conduction bands overlap by at least 0.16 eV.", "Its bands, in r²SCAN+rVV10, touch or overlap only slightly, and that functional can close a real gap."], "on_the_method": {"known_error": "On compounds with a large volume per atom in our tests, it missed measured formation enthalpies by 0.06 eV per atom and volumes by 1.7% on average. Its competing phases and elements may have used any of our builds. Put on one zero, their energies agreed within 0.13 meV per atom in nine of ten, but about one magnetic run in fifty ended in another state."}}, "run_times": {"relaxation_and_ground_state": ["The learned potential PET-MAD, first guess at the structure, which DFT may not use (6 atoms): 11 s on 4 vCPUs (AMD EPYC).", "Our DFT code, r²SCAN+rVV10 single point, 2 runs (6 atoms): 9 s (240 k-points, light settings) and 10 s (60 k-points, spin-polarised) on 4 vCPUs (AMD EPYC).", "Our DFT code, r²SCAN+rVV10 single point, 3 runs (6 atoms): from 7 s (240 k-points, spin-polarised, light settings) to 9 s (576 k-points) on 16 vCPUs (AMD EPYC), summing to 24 s.", "Our DFT code, r²SCAN+rVV10 relaxation, 2 runs (6 atoms): 9 s (120 k-points, 6 steps) and 9 s (288 k-points, 2 steps) on 16 vCPUs (AMD EPYC).", "Our DFT code, r²SCAN+rVV10 single point with band energies, 2 runs (6 atoms, 288 k-points): 10 s (bands at 397 k-points) and 20 s (bands at 1,329 k-points) on 16 vCPUs (AMD EPYC).", "Our DFT code, r²SCAN+rVV10 single point with band energies (6 atoms, 288 k-points, bands at 26 k-points): 20 s on 4 vCPUs (AMD EPYC).", "Our DFT code, r²SCAN+rVV10 single point with density of states (6 atoms, 162 k-points, 1,296-point k-mesh for the density of states): 13 s on 16 vCPUs (AMD EPYC).", "Our DFT code, r²SCAN+rVV10+SOC single point with density of states (6 atoms, 162 k-points, 1,296-point k-mesh for the density of states): 32 s on 16 vCPUs (AMD EPYC).", "Our DFT code, r²SCAN+rVV10+SOC single point with band energies (6 atoms, 162 k-points, bands at 13 k-points): 12 s on 16 vCPUs (AMD EPYC).", "Together these used 38 vCPU-minutes."]}}